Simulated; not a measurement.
{"formula": "La3Mg3Pd2Au", "space_group": "P-62m", "property": "Mössbauer parameters", "of": {"nucleus": "197Au"}, "method": {"name": "r²SCAN", "program": "dft", "known_error": "Those of linear gold(I) were 11 to 38% too small, and those of square-planar gold(III) up to 1.9 mm/s off, most of all where the measured one is near zero."}, "notes": ["Spin–orbit coupling is left out, which can move the gradients at and beside Au. In our tests it moved some heavy elements' by next to nothing, and Bi's in Bi₂Se₃ by over half.", "The line was fitted to shifts from −1.47 to +2.45 mm/s, so one outside that range may be further off."], "structure": {"cell": {"a": 7.774, "c": 4.197}, "sites": [["La", "3f", 0.4191, 0, 0], ["Mg", "3g", 0.7632, 0, 0.5], ["Pd", "2d", "1/3", "2/3", 0.5], ["Au", "1a", 0, 0, 0]], "relaxed_in": "r²SCAN", "starting_structure": "a calculated one from the Open Quantum Materials Database"}, "values": {"sites": {"Au": {"isomer_shift_mm_per_s": null, "quadrupole_splitting_mm_per_s": 0.41, "Vzz_1e21_V_per_m2": 3.91, "asymmetry": 0, "Vzz_axis": "along c"}}}, "ground_state": {"method": "r²SCAN", "program": "dft", "energy_above_hull_meV_per_atom": 0, "magnetic_order": "none"}, "notes_on_the_results": {"notes": ["The parameters are for atoms at rest. Velocities are for the γ ray of 77.3 keV. The splitting has the sign of eQVzz, for the ground level's tabulated quadrupole moment Q of +547 mb (Stone, IAEA, INDC(NDS)-0833, 2021).", "At Au the isomer shift comes out as +6.01 mm/s.", "By Löwdin's projections in the DFT code, Au's d orbitals hold 9.72 electrons, and dxy + dx²−y² − (dxz + dyz)/2 − dz² is −0.04, with z along the axis of Vzz. These counts move charge from anions to cations, so they compare only between sites with like neighbours, and to about 0.03 electron. A positive imbalance makes Vzz more positive, but uneven p orbitals, which aren't counted, often outweigh it.", "The isomer shift is against a source in Pt, from the density at the nucleus by a straight line that is fitted to the measured shifts of 12 sites. It misses those by nearly a fifth of their range, so the shift isn't given as a value."]}, "run_times": {"this_property": ["r²SCAN single point with electric field gradients (9 atoms, 2,420 k-points): 3.4 min on 4 vCPUs (Intel Xeon).", "r²SCAN single point with electric field gradients on a coarser k-mesh as a check (9 atoms, 960 k-points): 36 s on 4 vCPUs (Intel Xeon).", "r²SCAN single point (9 atoms, 588 k-points): 44 s on 4 vCPUs (AMD EPYC).", "Together these used 19 vCPU-minutes."]}}